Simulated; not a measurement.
{"formula": "NaFe2Cl6", "space_group": "C2", "property": "electric field gradients and quadrupole couplings", "method": {"name": "r²SCAN+U+rVV10 (U = 2.5 eV on Fe)", "program": "dft", "known_error": "In our tests on 74 crystals, none a known magnet or with a U, 83 quadrupole couplings lay typically 10% from the measured ones, but small ones can be far off, and in four salts with nearly degenerate d orbitals Fe's Mössbauer splittings were mostly 1.6 to 3 times too large."}, "notes": ["The gradients are for atoms at rest. Vzz is the tensor's principal value of largest size. A coupling is the size of eQVzz/h, for the isotope's tabulated quadrupole moment Q (Stone, IAEA, INDC(NDS)-0833, 2021). A site's number counts its element's sites in the structure's order.", "The gradients are those of the magnetic state, whose order, uneven filling of the orbitals or slight distortion can give a site a gradient or an asymmetry that the structure's symmetry forbids. Where it makes a site's atoms differ, the largest is given. An NQR line leaves out the hyperfine field of that order, which would split it.", "The remaining notes are on the crystal's structure and ground state.", "In our tests on five chlorides and bromides, the gap in r²SCAN with a U was up to 1.5 eV too narrow.", "r²SCAN+U+rVV10 can choose the wrong magnetic order, or give one to a crystal that really has none.", "With a U, an order of the d orbitals can distort a crystal far more than it really does."], "caution": "Some of these results are doubtful; see the notes after them.", "values": {"sites": {"Na1": {"Vzz_1e21_V_per_m2": 0.63, "asymmetry": 0.22, "isotope": "23Na", "quadrupole_coupling_size_MHz": 1.59, "highest_NQR_line_MHz": 0.803}, "Na2": {"Vzz_1e21_V_per_m2": -0.68, "asymmetry": 0.07, "isotope": "23Na", "quadrupole_coupling_size_MHz": 1.71, "highest_NQR_line_MHz": 0.854}, "Fe1": {"Vzz_1e21_V_per_m2": -2.58, "asymmetry": 0.4}, "Fe2": {"Vzz_1e21_V_per_m2": 12.9, "asymmetry": 0.37}, "Cl1": {"Vzz_1e21_V_per_m2": 8.69, "asymmetry": 0.29, "Vzz_axis": "towards a neighbouring Fe", "isotope": "35Cl", "quadrupole_coupling_size_MHz": 17.2, "highest_NQR_line_MHz": 8.7}, "Cl2": {"Vzz_1e21_V_per_m2": 9.16, "asymmetry": 0.19, "Vzz_axis": "towards a neighbouring Fe", "isotope": "35Cl", "quadrupole_coupling_size_MHz": 18.1, "highest_NQR_line_MHz": 9.1}, "Cl3": {"Vzz_1e21_V_per_m2": 10.5, "asymmetry": 0.19, "Vzz_axis": "towards a neighbouring Fe", "isotope": "35Cl", "quadrupole_coupling_size_MHz": 20.7, "highest_NQR_line_MHz": 10.4}, "Cl4": {"Vzz_1e21_V_per_m2": 10.2, "asymmetry": 0.15, "Vzz_axis": "towards a neighbouring Fe", "isotope": "35Cl", "quadrupole_coupling_size_MHz": 20.1, "highest_NQR_line_MHz": 10.1}, "Cl5": {"Vzz_1e21_V_per_m2": 10.3, "asymmetry": 0.85, "Vzz_axis": "at 21° to its shortest bond (to Fe)", "isotope": "35Cl", "quadrupole_coupling_size_MHz": 20.3, "highest_NQR_line_MHz": 11.3}, "Cl6": {"Vzz_1e21_V_per_m2": 9.26, "asymmetry": 0.85, "Vzz_axis": "at 20° to its shortest bond (to Fe)", "isotope": "35Cl", "quadrupole_coupling_size_MHz": 18.3, "highest_NQR_line_MHz": 10.2}}}, "structure": {"cell": {"a": 12.719, "b": 11.504, "c": 6.485, "beta": 100.41}, "sites": [["Na", "2a", 0, 0, 0], ["Na", "2b", 0, 0.2057, 0.5], ["Fe", "4c", 0.1943, 0.5188, 0.5404], ["Fe", "4c", 0.2032, 0.6983, 0.031], ["Cl", "4c", 0.1172, 0.1849, 0.8862], ["Cl", "4c", 0.1168, 0.8413, 0.8436], ["Cl", "4c", 0.1295, 0.019, 0.3956], ["Cl", "4c", 0.1321, 0.3655, 0.3616], ["Cl", "4c", 0.1336, 0.6762, 0.3531], ["Cl", "4c", 0.1356, 0.5221, 0.8465]], "relaxed_in": "r²SCAN+U+rVV10 (U = 2.5 eV on Fe)", "starting_structure": "a calculated one from the Alexandria database"}, "ground_state": {"method": "r²SCAN+U+rVV10", "program": "dft", "energy_above_hull_meV_per_atom": 71, "magnetic_order": "antiferromagnetic", "kind_of_order_is_decided_in_this_method": false}, "notes_on_the_results": {"notes": ["By Löwdin's projections, Cl3's p orbital along the axis of Vzz holds 1.75 electrons, and the two across it 1.91 each on average; Cl4's p orbital along the axis of Vzz holds 1.74 electrons, and the two across it 1.90 each on average; Cl5's p orbital along the axis of Vzz holds 1.75 electrons, and the two across it 1.89 each on average. These counts move charge from anions to cations, so they compare only between sites with like neighbours, and to about 0.03 electron. In our tests an imbalance of under 0.2 electron followed the gradient poorly.", "Where the asymmetry is near 1, Vzz's sign and axis say little.", "The remaining notes are on the crystal's structure and ground state.", "The crystal's relaxation began in space group C2/c with 18 atoms in the primitive cell, and didn't keep that symmetry.", "The magnetic order is undecided, since the lowest states are too close to rank with confidence.", "The electrons with a U may settle in several states, and this is the lowest that a search found in this cell."]}, "run_times": {"this_property": ["r²SCAN+U+rVV10 single point with electric field gradients (18 atoms, 96 k-points, spin-polarised): 1.9 min on 16 vCPUs (Intel Xeon).", "r²SCAN+U+rVV10 single point (18 atoms, 96 k-points, spin-polarised): 84 s on 16 vCPUs (AMD EPYC).", "Together these used 54 vCPU-minutes."]}}